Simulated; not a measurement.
{"formula": "ScN", "space_group": "Fm-3m", "property": "point defect", "of": {"defect": "Hf on Sc's site"}, "method": {"name": "HSE06 supercell at one k-point, with the atoms relaxed from where r²SCAN left them after a search in PBEsol, and corrected for its size, with r²SCAN's changes of energy in a larger supercell of 128 atoms", "program": "VASP 6.6.1, with our DFT code for the band gap and the permittivities, and pydefect 0.10.1 for the correction", "known_error": "Twenty donors' levels were 0.13 eV from measured ones on average, but the eight deeper than 0.1 eV were 0.3 off and the worst 1.2; those tests had no larger supercell and no relaxation in the hybrid."}, "notes": ["Charges from +1 to −1 were calculated, in a supercell of 54 atoms whose images lie 9.5 Å apart. There, at one mean-value k-point, away from Γ, VASP relaxed seven defect structures with PBEsol, and then, with r²SCAN, the best at each charge that the defect held. A relaxation stops, often at its first step in the second functional, once it is predicted to gain under 4 meV more in the first or 8 meV in the second, and that gain is counted. One that runs out of steps may have up to 50 meV left. The size correction (after Kumagai and Oba) uses a static permittivity of 50.", "Only the nearest neighbours are listed, so longer bonds may be left out.", "A shallow level's depth isn't the hybrid's own, since the model takes its mass and permittivity from the study in r²SCAN."], "caution": "Some of these results are doubtful; see the notes after them.", "structure": {"cell": {"a": 4.498}, "sites": [["Sc", "4a", 0, 0, 0], ["N", "4b", 0.5, 0.5, 0.5]], "relaxed_in": "r²SCAN", "starting_structure": "a measured one from the Crystallography Open Database"}, "values": {"host_band_gap_eV": 0.92, "stable_charges": [1, 0], "further_charges_may_be_stable": true, "transition_levels": [{"charges": "+1/0", "above_valence_band_eV": 0.92, "below_conduction_band_eV": 0.0, "kind": "shallow donor"}]}, "ground_state": {"method": "r²SCAN", "program": "our DFT code", "energy_above_hull_meV_per_atom": 0, "magnetic_order": "none"}, "notes_on_the_results": {"notes": ["VASP then relaxed the perfect cell and two of the defect's structures in HSE06, on the same lattice. The perfect cell's atoms hardly moved. The valence-band top is the perfect cell's highest level, moved by r²SCAN's step from its k-point to the true top, and the gap of 0.9 eV is HSE06's by our DFT code.", "With r²SCAN, VASP also relaxed the states that are stable or nearly so in a larger supercell, of 128 atoms whose images lie 12.7 Å apart, and corrected them likewise. That changed their energies by −0.03 eV at +1. HSE06 wasn't run in that cell, and its energies at those charges are given the same changes.", "As the Fermi level rises through the gap, the defect's charge goes from +1 to 0. (+1/0) is shallow: no deeper state of its electron was found, and a hydrogen-like model with a calculated band mass of 0.25 free-electron masses binds it by under 0.01 eV. No negative state was found to be stable in the gap.", "Counting from the valence-band top, the study from r²SCAN's energies, in the same gap, has (+1/0) shallow, under 0.01 eV from the conduction-band bottom by a hydrogen-like model.", "At a charge of +1, it has 6 N at 2.21 Å, where Sc had 6 N at 2.25 Å.", "In HSE06 some of the charge is in a band at a charge of 0, so that state is left out.", "The defect's own relaxation in HSE06 gained 0.00 eV at +1.", "Where Hf has a partly filled d or f shell, its levels are less sure, since its starting structures and spins are r²SCAN's, and a hybrid too can misplace such a shell. At a charge of −1 the extra electrons spread widely from each of the search's usual starting structures that settled in PBEsol, whose conduction band lies too low. So three distorted starting structures were relaxed again at a k-point where that band lies 0.48 eV higher. None gave a settled structure with those electrons localised in the gap. A DX centre isn't ruled out.", "These further numbers aren't settled. A state at a charge of 0 isn't counted, since some of the charge is in a band. If it is counted, then by HSE06's own states, at +1 and 0, (+1/0) lies 0.69 eV inside the conduction band. The energy of so spread an electron depends on the cell. At its one k-point, the perfect crystal's lowest empty level lies 0.99 eV above the conduction-band bottom, and the electron gains up to 0.21 eV by exchange with itself.", "The remaining notes are on the crystal's structure and ground state.", "In r²SCAN, a gap as narrow as this crystal's is often half the real one, or less."]}, "run_times": {"this_property": ["Our DFT code, r²SCAN single point (2 atoms, 7×7×7 k-mesh): 4 s on 4 vCPUs (AMD EPYC).", "Our DFT code, HSE06 single point with band energies (2 atoms, 9×9×9 k-mesh, bands at 1 k-point): 7 s on 16 vCPUs (AMD EPYC).", "Our DFT code, r²SCAN single point with band energies (2 atoms, 9×9×9 k-mesh, bands at 4 k-points): 3 s on 4 vCPUs (AMD EPYC).", "Our DFT code, r²SCAN DFPT Γ-point phonons, permittivity and Born charges with their ground state (2 atoms, 10×10×10 k-mesh, 14×14×14 k-mesh for the density and further k-points of its own for the field's response): 13 s on 4 vCPUs (AMD EPYC).", "pydefect, finite-size charge corrections, 8 runs: 2 to 3 s each on 4 vCPUs (AMD EPYC), summing to 18 s.", "Its runs, timed or not, include those on the perfect crystal, and the semilocal search for the defect's structures."]}}